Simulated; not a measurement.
{"formula": "Sn3SbTe2", "space_group": "Immm", "property": "Mössbauer parameters", "of": {"nucleus": "121Sb"}, "method": {"name": "r²SCAN+rVV10", "program": "dft", "known_error": "In our tests its isomer shifts missed 16 measured ones by 0.5 mm/s on average, and its quadrupole couplings missed 83 measured ones of various elements, three of them Sb's, by 10% in the median."}, "notes": ["The parameters are for atoms at rest. Velocities are for the γ ray of 37.13 keV. The coupling is eQVzz, for the ground level's tabulated quadrupole moment Q of −543 mb (Stone, IAEA, INDC(NDS)-0833, 2021).", "The isomer shift is against InSb, from the density at the nucleus by a straight line that is fitted to the measured shifts of 16 sites. In our tests that line put InSb itself at +0.47 mm/s, and not at zero. How well it ranks similar crystals hasn't been tested.", "Spin–orbit coupling is left out, which can move the gradients at and beside Sn, Sb and Te. In our tests it moved some heavy elements' by next to nothing, and Bi's in Bi₂Se₃ by over half."], "structure": {"cell": {"a": 4.409, "b": 6.19, "c": 13.308}, "sites": [["Sn", "2a", 0, 0, 0], ["Sn", "4i", 0, 0, 0.3424], ["Sb", "2d", 0.5, 0, 0.5], ["Te", "4j", 0.5, 0, 0.1672]], "relaxed_in": "r²SCAN+rVV10", "starting_structure": "a calculated one from the Alexandria database"}, "values": {"sites": {"Sb": {"isomer_shift_mm_per_s": -0.72, "quadrupole_coupling_mm_per_s": -3.42, "Vzz_1e21_V_per_m2": 7.8, "asymmetry": 0.09, "Vzz_axis": "along b (towards a neighbouring Sn)"}}}, "ground_state": {"method": "r²SCAN+rVV10", "program": "dft", "energy_above_hull_meV_per_atom": 23, "magnetic_order": "none"}, "notes_on_the_results": {"notes": ["By Löwdin's projections, Sb's valence shell holds 1.63 s and 3.44 p electrons, of which the p orbital along the axis of Vzz holds 1.11 electrons, and the two across it 1.16 each on average. These counts move charge from anions to cations, so they compare only between sites with like neighbours, and to about 0.03 electron. In our tests an imbalance of under 0.2 electron followed the gradient poorly. In a few test crystals an s electron was worth about −19 mm/s of shift, and a p electron +1."]}, "run_times": {"this_property": ["r²SCAN+rVV10 single point with electric field gradients, 2 runs (6 atoms): 14 s (2,560 k-points) and 21 s (1,125 k-points) on 16 vCPUs.", "r²SCAN+rVV10 single point (6 atoms, 480 k-points): 60 s on 4 vCPUs (Intel Xeon).", "Together these used 13 vCPU-minutes."]}}